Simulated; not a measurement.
{"film": "amorphous sp²-bonded BN", "guest": "Pt", "method": "Plane-wave PAW DFT in our DFT code, at Γ, in fixed periodic cells with one added atom of the guest. Many starts were proposed by a learned potential, and r²SCAN found every structure here, with a cutoff of 330 eV, coarse grids and a held total spin. Energies are single points at those structures, with a free spin and the program's search for lower electronic states, in r²SCAN, r²SCAN+rVV10 and PBEsol at 570 eV, and in HSE06 and DD-PBE0 at 510 eV. (The cutoffs are smooth, and the program's warnings quote their upper ends, 10% higher.) Another method may prefer another site, spin or path than r²SCAN's. DD-PBE0 is PBE0 with 1/ε∞ of exact exchange, here 0.27. A full shell with a wide gap was tested for a magnetic state only in r²SCAN. There is no spin–orbit coupling, and no thermal or zero-point term. A cell's highest filled and lowest empty Kohn–Sham levels are given where they lie at the guest, shifted for its images, which can put them outside the gap.", "cells": "The film is modelled by 5 periodic cells, with no surface, which were chosen from 12 for a low energy and a wide gap. Each was built from chosen groups, with no dangling bond, by Wooten, Winer and Weaire's bond switching on our own rough springs, at a chosen 2.1 g/cm³, so its chemistry is assumed, and a deposited film has more defects. The learned potential PET-MAD-S 1.6 then relaxed each, with or without a brief anneal, and kept whichever of 20 or more local disturbances lowered it, and r²SCAN+rVV10 relaxed it to zero stress. This record uses 3 of them.", "check_against_measurements": "We found no measured energy of solution or charge level to check these against. Ten ions' bonds in silica, two silicate glasses and As₂Se₃ were a mean of 3.7% from those in X-ray absorption, and mostly too long, which missed our mark of 3%. The measured ions have compensating charges nearby, which these lack, and six are in a glass of another composition.", "known_errors": "Cells scatter by a median 0.14 eV, and in 10 trials another seed's first search moved the stablest energy by a mean of 0.15 eV (each about 6% of a typical one), and at worst by 0.65 eV. In cells four times as large, 9 energies at charge +1 moved by a mean of 0.02 eV (about 1%), 16 at +2 by 0.10 eV (2%), and 10 at higher charges by 0.25 eV (5%), and at worst by 0.53 eV. About a tenth of charged sites have a potential that is centred away from the guest, and can be further off. VASP's r²SCAN, at the same structures, differed from 21 energies of solution by a mean of 0.04 eV (1.5%). A search twice as hard found a site over 0.1 eV lower for 16 of 81 charges, and ended that much higher for 3. Real films have rarer and deeper sites, and other defects, than a few small cells do, and their density may differ.", "film_alone": {"atoms_in_a_cell": {"B": 66, "N": 66}, "density_g_per_cm3": 2.14, "r²SCAN_permittivity_at_Γ_as_a_median_of_three_cells": {"static": 5.74, "optical": 3.69}, "gap_at_Γ_eV": {"r²SCAN": 2.53, "r²SCAN+rVV10": 2.5, "PBEsol": 1.99, "HSE06": 3.39, "DD-PBE0": 4.33}, "flaws_summed_over_these_cells": {"B with 4 bonds": 2}}, "definitions": "An energy of solution is that of moving one atom from its own crystal (fcc Pt, relaxed in each semilocal method on a dense mesh), or from the vacuum, to the lowest site found in a cell. Any electrons go to or from the middle of that method's gap. A real contact sets another Fermi level, and each eV higher adds the charge × 1 eV, so a negative energy needn't mean that the metal dissolves. A charge is the whole cell's, and needn't be the guest's oxidation state. Its images are corrected by Kumagai and Oba's scheme. Charges from −1 to +3 were tried. A learned potential relaxed over 100 starts in a cell, in its voids and its bonds, and at each charge r²SCAN relaxed the lowest few and some others. In cell 2 r²SCAN also started from low sites found there for Ni. In cell 3 r²SCAN also started from low sites found there for Rh. The guest replaces no atom, so a slow reaction with the film could end lower. A charge has values only if r²SCAN leaves no loose electron, hole or spin in the film in at least half of the cells, though the film's own bonds may take up or give a pair of electrons. A level under 0 or over the gap lies in a band. Two of the film's atoms count as bonded up to 0.33 Å over their covalent radii's sum, unless both are Si, Ge, B or P and they share two or more N, O or C neighbours. A bond is listed as broken or made only if their distance also changes by over 0.5 Å, and a metal's contacts with metals, Si or Ge aren't listed.", "stablest_charge_at_mid-gap": {"r²SCAN": "0", "r²SCAN+rVV10": "0", "PBEsol": "0", "HSE06": "0", "DD-PBE0": "0"}, "its_mean_energy_of_solution_eV": {"from_its_crystal": {"r²SCAN": 0.61, "r²SCAN+rVV10": 0.6, "PBEsol": 0.47}, "from_the_free_atom": {"r²SCAN": -5.06, "r²SCAN+rVV10": -5.51, "PBEsol": -5.94, "HSE06": -4.57, "DD-PBE0": -4.53}}, "references'_moments_μB": {"the_free_atom": 2.0}, "by_charge": {"0": {"mean_from_its_crystal_eV": {"r²SCAN": 0.61, "r²SCAN+rVV10": 0.6, "PBEsol": 0.47}, "mean_from_the_free_atom_eV": {"r²SCAN": -5.06, "r²SCAN+rVV10": -5.51, "PBEsol": -5.94, "HSE06": -4.57, "DD-PBE0": -4.53}, "r²SCAN_lowest_sites": {"cell 1": {"from_its_crystal_eV": -0.38, "film's_bonds_changed": {"broken": {"B–N": 7}, "made": {"B–N": 11}}, "neighbours_Å": "B 1.92, N 2.15, N 2.27", "guest's_Bader_charge_e": -0.2, "cell's_moment_μB": 0, "atoms_within_3.6_Å_of_the_guest_xyz": "B 0.01 -1.90 0.28; N 1.63 -0.63 -1.25; N -1.53 -0.01 1.68; N -0.59 -2.33 1.48; B -1.32 1.39 2.12; N 0.71 -2.76 -0.67; B -1.00 -1.23 2.50; B 1.60 -2.07 -1.52; B 3.00 -0.59 -0.25; B 1.72 0.12 -2.54; N 3.04 0.50 0.86; B -3.02 -0.06 1.39; N -1.91 2.39 1.32; N 0.25 -0.78 3.30; B -2.82 2.04 0.23; N -3.41 0.71 0.25"}, "cell 2": {"from_its_crystal_eV": 1.2, "film's_bonds_changed": {"broken": {"B–N": 1}, "made": {"B–N": 2}}, "neighbours_Å": "N 2.05, N 2.07, B 2.10, B 2.23", "guest's_Bader_charge_e": -0.02, "cell's_moment_μB": 0, "atoms_within_3.6_Å_of_the_guest_xyz": "N -0.20 -0.49 -1.98; N 0.64 0.37 1.93; B -0.77 0.97 -1.70; B -2.01 -0.97 0.13; B 1.24 -0.66 -2.25; B 0.78 -1.00 2.49; B -1.16 -1.64 -2.05; B -0.47 1.03 2.65; N -1.80 -1.80 1.39; N 0.58 -2.25 1.75; N 0.10 2.16 -2.01; N -2.16 -1.80 -1.12; B 2.01 1.09 2.02; N -3.05 0.13 0.04; N 2.02 0.53 -2.42; N -2.20 0.98 -2.17; B -0.73 -2.81 1.69; B 1.35 1.76 -2.64; N -0.77 2.42 2.54"}, "cell 3": {"from_its_crystal_eV": 1.01, "film's_bonds_changed": {"broken": {"B–N": 3}, "made": {"B–N": 5}}, "neighbours_Å": "N 2.00, N 2.16, B 2.17, B 2.17", "guest's_Bader_charge_e": -0.06, "cell's_moment_μB": 0, "highest_filled_level": {"over_the_film's_valence_edge_eV": 0.38, "share_on_the_guest": 0.24}}}}, "+1": {"mean_from_its_crystal_eV": {"r²SCAN": 1.53, "r²SCAN+rVV10": 1.53, "PBEsol": 1.5}, "mean_from_the_free_atom_eV": {"r²SCAN": -4.13, "r²SCAN+rVV10": -4.58, "PBEsol": -4.91, "HSE06": -3.81, "DD-PBE0": -3.8}, "r²SCAN_lowest_sites": {"cell 1": {"from_its_crystal_eV": 0.99, "charge_correction_in_that_eV": 0.29, "film's_bonds_changed": {"broken": {"B–N": 7}, "made": {"B–N": 8}}, "neighbours_Å": "N 1.97, B 1.98, N 2.14", "guest's_Bader_charge_e": 0.07, "cell's_moment_μB": 1.0, "guest's_Hirshfeld_moment_μB": 0.35, "lowest_empty_level": {"over_the_film's_valence_edge_eV": -0.38, "share_on_the_guest": 0.32}, "atoms_within_3.6_Å_of_the_guest_xyz": "N 0.58 -0.71 -1.74; B -0.37 -1.92 0.32; N -0.65 0.29 2.02; B -2.07 0.81 1.80; B 0.91 -2.13 -1.70; N 0.26 -2.80 -0.62; B -1.53 -1.13 2.26; N -1.10 -2.32 1.45; B 2.88 -0.81 -0.08; B 0.91 0.11 -2.93; N 2.94 0.18 0.98; B 2.81 0.89 -1.60; N 2.66 -1.99 0.76; N -2.82 -0.38 2.05; B -0.45 0.23 3.48; N 1.92 1.11 -2.73; N 2.91 1.93 -0.61; B 2.94 -1.00 1.73; N -2.65 2.01 1.34"}, "cell 2": {"from_its_crystal_eV": 2.06, "charge_correction_in_that_eV": 0.15, "film's_bonds_changed": {"broken": {"B–N": 2}, "made": {"B–N": 3}}, "neighbours_Å": "N 2.09, N 2.12, N 2.22, B 2.29, B 2.56", "guest's_Bader_charge_e": 0.33, "cell's_moment_μB": 1.0, "guest's_Hirshfeld_moment_μB": 0.44, "highest_filled_level": {"over_the_film's_valence_edge_eV": 0.36, "share_on_the_guest": 0.34}, "lowest_empty_level": {"over_the_film's_valence_edge_eV": 1.29, "share_on_the_guest": 0.38}, "atoms_within_3.6_Å_of_the_guest_xyz": "N -0.67 -0.27 1.96; N 0.72 0.11 -1.99; N 1.62 -0.48 1.44; B 0.17 1.46 -1.75; B 0.53 -1.13 2.00; B -2.01 0.35 -1.54; N -1.26 1.64 -1.53; B 2.19 0.04 -1.79; B -0.31 0.95 2.75; B -2.00 -0.88 2.01; B -0.01 -0.84 -2.95; N -0.43 -2.19 -2.45; N -0.44 2.35 2.35; N -3.23 0.17 -0.88; N -1.80 -0.42 -2.82; N 2.81 -1.19 -1.47; N 0.99 2.59 -1.97; B 2.84 -1.11 1.61; N -3.02 0.17 1.67; B -3.37 0.85 0.42; N 0.57 -2.52 2.37; B -0.05 -3.18 -1.51"}, "cell 3": {"from_its_crystal_eV": 1.55, "charge_correction_in_that_eV": 0.2, "film's_bonds_changed": {"broken": {"B–N": 6}, "made": {"B–N": 7}}, "neighbours_Å": "B 1.98, N 2.18, N 2.38, B 2.44", "guest's_Bader_charge_e": -0.03, "cell's_moment_μB": 1.0, "atoms_within_3.6_Å_of_the_guest_xyz": "B -0.77 -0.58 1.73; N -1.85 0.93 0.70; N 1.97 -0.96 -0.93; B -0.56 -2.33 -0.47; N -0.11 -2.16 -1.88; N 0.29 -2.81 0.67; N -0.74 0.42 2.80; B -2.86 -0.20 0.89; B -1.61 1.37 2.17; N -2.12 -1.29 1.77; B 1.34 -1.98 -1.90; B 1.13 -2.34 1.73; B -2.53 1.88 -0.19; B 2.64 -1.86 0.12; N 2.38 -1.69 1.50; N -2.45 1.72 -1.62; N -1.94 -2.80 -0.20"}}}, "+2": {"mean_from_its_crystal_eV": {"r²SCAN+rVV10": 3.16, "PBEsol": 2.83}, "mean_from_the_free_atom_eV": {"r²SCAN+rVV10": -2.95, "PBEsol": -3.58, "HSE06": -2.11, "DD-PBE0": -2.07}, "r²SCAN_lowest_sites": {"cell 1": {"from_its_crystal_eV": 2.88, "charge_correction_in_that_eV": 0.92, "film's_bonds_changed": {"broken": {"B–N": 5}, "made": {"B–N": 5}}, "neighbours_Å": "N 1.92, N 2.04, B 2.07, N 2.12", "guest's_Bader_charge_e": 0.44, "cell's_moment_μB": 0, "lowest_empty_level": {"over_the_film's_valence_edge_eV": -0.25, "share_on_the_guest": 0.38}, "atoms_within_3.6_Å_of_the_guest_xyz": "N 1.33 0.57 1.27; N -0.33 -1.83 -0.82; B -1.11 0.82 1.55; N -1.56 0.83 -1.17; B 2.34 0.80 0.26; B 0.73 -0.04 2.41; B -2.71 0.75 -0.21; B 0.47 -2.84 -0.18; N -2.42 1.10 1.13; N 1.48 -2.36 0.77; N -0.47 0.75 2.78; B -1.65 0.11 -2.46; N 2.94 -0.37 -0.33; B -1.38 -2.23 -1.70; B 2.70 -1.75 0.16; N 2.50 2.13 -0.23; B -1.85 2.31 -1.52; N 1.16 -1.28 2.97; N -2.07 -1.25 -2.48; B 1.23 -2.51 2.19"}, "cell 2": {"from_its_crystal_eV": 2.69, "charge_correction_in_that_eV": 0.87, "film's_bonds_changed": {"broken": {"B–N": 2}, "made": {"B–N": 3}}, "neighbours_Å": "N 2.02, N 2.11, N 2.11, B 2.21, N 2.30", "guest's_Bader_charge_e": 0.64, "cell's_moment_μB": 0, "lowest_empty_level": {"over_the_film's_valence_edge_eV": 0.76, "share_on_the_guest": 0.4}, "atoms_within_3.6_Å_of_the_guest_xyz": "N 1.38 -0.89 1.18; N -0.78 -0.43 1.91; N 0.66 -0.06 -2.00; B 0.12 1.27 -1.80; N -1.29 1.35 -1.34; B 0.37 -1.37 1.99; B -2.16 0.17 -1.58; B 2.15 -0.14 -1.86; B -0.42 0.77 2.75; B -2.12 -1.05 2.01; B -0.09 -1.03 -2.95; N -0.54 2.17 2.35; N 0.90 2.40 -2.07; B 2.67 -1.33 1.48; N -0.53 -2.35 -2.41; N 2.73 -1.37 -1.52; N -3.32 -0.05 -0.86; N -1.90 -0.59 -2.83; N -3.14 -0.02 1.68; B -3.48 0.65 0.42"}, "cell 3": {"charge_correction_in_that_eV": 0.55, "film's_bonds_changed": {"broken": {"B–N": 3}, "made": {"B–N": 5}}, "neighbours_Å": "N 1.93, N 2.13, B 2.18, B 2.32", "guest's_Bader_charge_e": 0.16, "cell's_moment_μB": 2.0, "guest's_Hirshfeld_moment_μB": 0.37, "atoms_within_3.6_Å_of_the_guest_xyz": "N -0.85 -1.58 -0.71; N 0.34 2.08 0.29; B 0.02 -1.31 1.75; B -1.09 1.97 0.54; B -0.38 -1.80 -2.04; B -1.84 -2.06 0.22; B 0.77 2.45 -1.10; N -2.05 1.91 -0.56; N -1.37 -1.98 1.59; B 1.22 2.18 1.48; N 1.02 -2.43 1.32; N -0.29 -0.59 -2.90; B 2.03 -2.21 0.23; N 0.30 -0.47 2.99; N 1.90 -2.30 -1.22; B -3.08 0.93 -0.24; B 0.98 0.06 -3.11; N -0.21 2.51 -2.13; N -1.66 2.27 1.83; B -1.59 2.40 -1.85; B 0.07 0.97 3.40; N 2.36 -0.27 -2.63; N 0.72 2.08 2.81"}}}}, "charges_with_no_value": {"−1": "In r²SCAN much of the spin lies in the film, away from the guest, in most or all of the cells.", "+3": "In r²SCAN a hole lies in the film, or in a new bond between its anions, in most or all of the cells."}, "doubts": ["Some of these results are doubtful; see the notes after them."], "notes_on_the_results": {"doubts": ["At charge 0 in cell 1, the guest binds to or undoes a flaw of the cell's own (B with 4 bonds), which may hold some of the charge, and may be rarer in a real film.", "At charge 0 in cell 1, the film ends 2.22 eV lower in r²SCAN once the guest is taken out again, and that gain isn't counted.", "At charge 0 in cell 2, the film ends 2.75 eV lower in r²SCAN once the guest is taken out again, and that gain isn't counted.", "At charge 0 in cell 3, the film ends 2.91 eV lower in r²SCAN once the guest is taken out again, and that gain isn't counted.", "At charge +1 in cell 1, the guest binds to or undoes a flaw of the cell's own (B with 4 bonds), which may hold some of the charge, and may be rarer in a real film.", "At charge +1 in cell 1, a site that was lower only by the film's own settling was passed over.", "At charge +1 in cell 1, the film ends 1.83 eV lower in r²SCAN once the guest is taken out again, and that gain isn't counted.", "At charge +1 in cell 2, the film ends 2.57 eV lower in r²SCAN once the guest is taken out again, and that gain isn't counted.", "At charge +1 in cell 3, in r²SCAN, r²SCAN+rVV10, PBEsol and HSE06, a hole lies in the film, or in a new bond between its anions.", "At charge +1 in cell 3, in DD-PBE0, much of the spin lies in the film, away from the guest.", "At charge +1 in cell 3, the film ends 2.37 eV lower in r²SCAN once the guest is taken out again, and that gain isn't counted.", "At charge +2 in cell 1, a site that was lower only by the film's own settling was passed over.", "At charge +2 in cell 1, the film ends 0.70 eV lower in r²SCAN once the guest is taken out again, and that gain isn't counted.", "At charge +2 in cell 2, the film ends 2.57 eV lower in r²SCAN once the guest is taken out again, and that gain isn't counted.", "At charge +2 in cell 3, in r²SCAN, r²SCAN+rVV10, PBEsol, HSE06 and DD-PBE0, a hole lies in the film, or in a new bond between its anions.", "At charge +2 in cell 3, the film ends 2.91 eV lower in r²SCAN once the guest is taken out again, and that gain isn't counted.", "At charge +2, the cells' sites rank quite differently in HSE06 and DD-PBE0 than in r²SCAN, so the mean there is probably too high, and its levels unsure."]}, "run_times": ["the guest's starting places, by geometry alone, 3 runs: 12 to 14 s each on 4 vCPUs (AMD EPYC 9755).", "relaxations with a learned potential, and not DFT, 30 runs (133 atoms): 7 to 30 s each on one shared H100.", "relaxations at each charge, in r²SCAN at the searches' cutoff, in our DFT code, 3 runs (133 atoms): 184 to 200 s each on one H100.", "relaxations at each charge, in r²SCAN at the searches' cutoff, in our DFT code, 12 runs (133 atoms): 208 to 2,614 s each on 4 vCPUs (AMD EPYC 9755).", "single points in r²SCAN, then r²SCAN+rVV10, then PBEsol, with the search for lower states, in our DFT code, 15 runs (132 to 133 atoms): 33 to 454 s each on 8 vCPUs (AMD EPYC, AMD EPYC 9755).", "single points in HSE06, then DD-PBE0, with the search for lower states, in our DFT code, 3 runs (132 atoms): 12 to 15 s each on one H200.", "relaxations of the film with the guest taken out, in r²SCAN at the searches' cutoff, in our DFT code, 20 runs (132 atoms): 61 to 1,358 s each on 4 vCPUs (AMD EPYC, AMD EPYC 9755).", "single points in r²SCAN, with the search for lower states, in our DFT code, 20 runs (132 atoms): 40 to 202 s each on 8 vCPUs (AMD EPYC 9755).", "single points in HSE06, then DD-PBE0, with the search for lower states, in our DFT code, 12 runs (133 atoms): 21 to 62 s each on one H100.", "the free atom in r²SCAN, in our DFT code (1 atoms): 597 s on 8 vCPUs (Intel Xeon).", "the free atom in r²SCAN+rVV10, in our DFT code (1 atoms): 1,055 s on 8 vCPUs (Intel Xeon).", "the free atom in PBEsol, in our DFT code (1 atoms): 42 s on 8 vCPUs (AMD EPYC).", "the free atom in HSE06, in our DFT code (1 atoms): 280 s on 8 vCPUs (Intel Xeon).", "the free atom in DD-PBE0, in our DFT code (1 atoms): 128 s on 8 vCPUs (AMD EPYC 9755).", "the guest's own crystal, relaxed in r²SCAN, in our DFT code (1 atoms): 18 s on 8 vCPUs (Intel Xeon).", "the guest's own crystal, relaxed in r²SCAN+rVV10, in our DFT code (1 atoms): 19 s on 8 vCPUs (Intel Xeon).", "the guest's own crystal, relaxed in PBEsol, in our DFT code (1 atoms): 13 s on 8 vCPUs (Intel Xeon)."]}